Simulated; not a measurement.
{"formula": "Rh2IrAl8", "space_group": "Cm", "property": "optical response and colour of a metal", "method": {"name": "r²SCAN", "program": "dft", "known_error": "In our tests on 21 metals, its reflectance near 633 nm missed the measured one by 4 percentage points in the median, but by 19 to 28 in copper, TiN and AuAl₂, and in an earlier test by 38 in VN."}, "notes": ["The spectrum is that of independent particles, without local fields or spin–orbit coupling. The free electrons' damping isn't calculated, but taken as 0.1 eV. The transitions between bands are smeared by 0.1 eV, and their lifetimes, which would smooth peaks and dips, are left out.", "A reflectance is a flat surface's at normal incidence, and the colour is that of its mirror reflection in daylight. They and ε are means over polarisations. The film is free-standing and has that mean ε, and the sunlight is AM1.5G. The sphere is far smaller than the wavelength, and a value for a range is a mean over photon energy.", "The lowest plasmon is taken as the first energy at which ε₁ rises through zero with an ε₂ under 2, or under 5 if that zero is sharp. The strongest peak of energy loss can lie far higher. Over 8 eV ε₁ often grazes zero, so the plasmon can be many eV wide, and another zero could have counted. Its energy hasn't been tested against measurement."], "structure": {"cell": {"a": 16.806, "b": 4.193, "c": 5.028, "beta": 106.49}, "sites": [["Rh", "2a", 0, 0, 0], ["Rh", "2a", 0.3101, 0, 0.2124], ["Ir", "2a", 0.6207, 0, 0.4374], ["Al", "2a", 0.0474, 0, 0.5498], ["Al", "2a", 0.1589, 0, 0.1864], ["Al", "2a", 0.2205, 0, 0.7289], ["Al", "2a", 0.3954, 0, 0.7049], ["Al", "2a", 0.4613, 0, 0.2489], ["Al", "2a", 0.5714, 0, 0.8876], ["Al", "2a", 0.7716, 0, 0.4224], ["Al", "2a", 0.8491, 0, 0.0096]], "relaxed_in": "r²SCAN", "starting_structure": "a calculated one from the Alexandria database"}, "values": {"unscreened_plasma_energy_of_free_electrons_eV": 4.34, "least_unscreened_plasma_energy_over_polarisations_eV": 3.09, "polarisation_of_plasmon_and_onset": "in the direction in which the crystal conducts best", "lowest_plasmon_eV": 18.45, "interband_onset_eV": null, "reflectance_percent": {"450 nm": 46, "550 nm": 47, "633 nm": 47, "650 nm": 48}, "permittivity_at_633_nm": {"ε1": 3.7, "ε2": 14}, "interband_ε2": {"0.5 eV": 58, "0.75 eV": 46, "1 eV": 31, "1.25 eV": 20, "1.5 eV": 15, "2 eV": 14, "3 eV": 13, "5 eV": 11}, "colour_CIELAB": {"L*": 74, "a*": -1, "b*": 1, "C*": 1}, "sunlight_absorbed_by_an_opaque_piece_percent": 44, "daylight_through_a_10_nm_film_percent": 28, "width_of_hyperbolic_range_eV": 0.0, "absorption_of_a_small_sphere_in_water_um2_per_um3": {"400 to 700 nm": 16, "700 to 1350 nm": 6.5}, "mean_interband_ε2_from_800_to_2500_nm": 33}, "ground_state": {"method": "r²SCAN", "program": "dft", "energy_above_hull_meV_per_atom": 115, "magnetic_order": "none"}, "notes_on_the_results": {"notes": ["The free electrons' plasma energy is 4.34 eV (5.8 along b, 3.6 at 18° from c and 3.1 at 34° from a). The plasmon is given for light polarised in the direction in which the crystal conducts best. That polarisation's ε₁ first rises through zero at 2.17 eV, but with an ε₂ of 12 that is too damped to count as a plasmon. The lowest zero that is sharp, or has little loss, is the plasmon at 18.45 eV.", "For light polarised in the direction in which the crystal conducts best, the ε₂ of the transitions between bands is already over 1 at 0.3 eV, the lowest energy that is looked at, so no onset is given. A clear window, in which it stays under 1 just above the plasmon, is looked for only where the plasmon lies under 5 eV.", "At 633 nm, by axis, ε is −2.1 + 12i along b, 0.85 + 16i at 25° from a and 12 + 16i at 41° from c. Depending on the polarisation, the reflectance runs from 45 to 49%, a contrast of 4 points.", "The absorption of a small sphere of it in water has no strong, clear peak between 0.5 and 5 eV, but rises to 47 μm² per μm³ by 5 eV. The sphere's plasmon needs ε₁ near −3.5 and a small ε₂.", "From 3.92 eV to 5.22 eV, ε₁ is negative for one polarisation and positive for another, and that is the widest of several such stretches. But to count as hyperbolic it has to be larger in size than ε₂ in both, and no such range is 0.05 eV wide. Within that stretch it comes nearest at 4.56 eV, where ε is −1.3 + 13i at 3° from c and 1.1 + 11i along b."]}, "run_times": {"this_property": ["r²SCAN single point with independent-particle optics (11 atoms, 405 k-points, 106 bands, k·p interpolation between the k-points): 52 s on 16 vCPUs (Intel Xeon)."]}}